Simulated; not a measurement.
{"material": "amorphous Ge₂₀As₇Te₄₄Se₂₉", "family": "selector and phase-change alloys", "design": {"base": "Te", "second": "Ge", "second_percent": 20, "third": "Se", "third_percent": 29, "fourth": "As", "fourth_percent": 7}, "nominal_atomic_percent": {"As": 7.0, "Ge": 20.0, "Se": 29.0, "Te": 44.0}, "method": "One cell of this glass, which learned potentials quenched from the melt and DFT then relaxed. One cell's values scatter about the glass's. The melts were cooled under a load, which was chosen to bring six trial glasses near their measured densities. So fast a quench leaves more disorder than a real glass has, and the composition may really crystallise or unmix. VASP then calculated the cells in r²SCAN+rVV10 at one k-point, without spin. A cell counts as relaxed if no force is over 0.15 eV/Å. A learned potential proposes how the ions follow a strain or a field, and directions in which it slides are pinned. That can leave one cell's modulus a fifth too high. The moduli are Voigt's averages, an upper bound. Neighbours are counted within 0.4 Å of the sum of their covalent radii but not across four-membered rings, and their means are over the atoms. The mean bond length averages each kind of bond's median. The formation energy is from the elements' crystals and molecules, whose runs had their own cutoff and k-meshes, with no correction. The electrons' responses are plain r²SCAN's. The spectrum is of independent electrons on a finer mesh, with the empty bands raised by HSE06's shift. Tauc's line is fitted where α is 100,000 to 400,000 per cm. The index is at 1550 nm, from that spectrum alone. The index leaves out the defects' absorption, below the Tauc gap or under 0.25 eV in r²SCAN. A nearly gapless cell's index can be a fifth from the others'.", "check_against_measurements": {"summary": "Against measurements on chalcogenide films and glasses, this method's mean error, and its root-mean-square error in a change, were: density 3% low and 4% (32 cases, and 1 with no value); Young's modulus 14% low and 20% (32 cases); index 7% high and 11% (18 cases); dielectric constant κ 4% high and 24% (8 cases, and 2 with no value); Tauc gap 22% low and 29% (27 cases). Over amorphous materials of all sorts, they were 1% high and 2% for 50 bond lengths, and 1% high and 13% for 53 coordination numbers. Between like materials the Tauc gap did no better than predicting no change. There were too few cases to judge dielectric constant κ. No formation energy or thermal conductivity was compared.", "properties": {"density": {"bar": "met", "least_change_taken_as_resolved": "10%"}, "Young's modulus": {"bar": "missed, with an error in a change of 20%, against a bar of 13% and 44% for predicting no change", "least_change_taken_as_resolved": "22%"}, "refractive index": {"bar": "missed, with an error in a change of 11%, against a bar of 3.5% and 22% for predicting no change", "least_change_taken_as_resolved": "13%"}, "mean bond length": {"bar": "missed, with an error in a change of 2.7% among films, against a bar of 2% and 22% for predicting no change", "least_change_taken_as_resolved": "4%"}, "mean coordination number": {"bar": "missed, with an error in a change of 13% (15% among films), against a bar of 10% and 69% for predicting no change", "least_change_taken_as_resolved": "17%"}}, "failed": {"Tauc gap, between like materials": "an error in a change of 29%, against a bar of 9% and 24% for predicting no change"}}, "atoms_in_the_cell": {"As": 6, "Ge": 20, "Se": 29, "Te": 44}, "density_g_per_cm3": 4.929, "youngs_modulus_gpa": 19.323, "mean_coordination": 2.525, "mean_bond_length_angstrom": 2.557, "formation_energy_ev_per_atom": -0.032, "bulk_modulus_gpa": 15.236, "shear_modulus_gpa": 7.497, "failures": [], "structure_from_the_learned_potential": {"cubic_cell_side_angstrom": 14.845, "positions_angstrom": {"As": [[6.242, 6.097, 9.287], [8.957, 10.033, 11.592], [9.212, 14.109, 13.872], [12.89, 14.303, 9.74], [1.77, 7.149, 9.086], [11.764, 12.827, 11.341]], "Ge": [[0.933, 9.266, 0.563], [2.688, 6.284, 14.475], [9.437, 13.848, 2.78], [7.518, 5.158, 2.84], [4.782, 10.615, 5.171], [1.292, 9.493, 6.17], [3.008, 12.99, 0.636], [1.044, 14.613, 7.088], [1.547, 14.774, 3.67], [8.986, 11.782, 14.662], [7.883, 8.795, 6.884], [13.018, 13.908, 4.867], [14.532, 12.211, 13.866], [5.954, 12.537, 12.794], [2.663, 12.704, 7.799], [9.653, 14.142, 6.493], [13.403, 7.489, 5.395], [9.572, 1.35, 8.857], [7.312, 8.594, 3.372], [13.029, 6.127, 8.727]], "Se": [[9.073, 9.051, 4.884], [5.054, 11.694, 10.802], [3.597, 13.97, 2.727], [3.016, 6.699, 1.916], [8.678, 10.69, 8.139], [0.705, 11.383, 11.941], [13.905, 9.94, 5.562], [2.673, 9.973, 4.307], [7.707, 13.98, 12.061], [2.449, 0.984, 5.613], [6.789, 10.834, 14.234], [6.045, 10.604, 3.173], [0.204, 12.843, 4.143], [9.536, 4.895, 4.042], [8.781, 13.942, 8.698], [1.979, 10.457, 8.258], [5.486, 9.041, 6.854], [0.91, 13.948, 0.084], [1.179, 7.888, 13.424], [9.823, 11.587, 2.031], [12.682, 13.653, 13.444], [4.542, 14.066, 13.973], [13.811, 10.561, 0.571], [13.702, 0.622, 6.537], [14.354, 7.778, 9.824], [10.282, 1.603, 6.579], [11.675, 7.106, 7.027], [6.045, 6.673, 3.947], [6.328, 3.1, 2.594]], "Te": [[7.762, 13.93, 4.751], [12.741, 3.292, 13.953], [0.282, 1.697, 2.175], [3.279, 10.42, 0.572], [10.397, 2.597, 0.327], [1.366, 4.219, 13.625], [4.439, 6.138, 7.365], [11.632, 1.631, 10.414], [14.351, 4.091, 7.668], [10.559, 9.607, 9.534], [7.843, 0.183, 1.084], [10.722, 10.237, 13.487], [11.396, 5.065, 10.475], [14.709, 0.31, 11.405], [3.832, 3.52, 8.109], [1.498, 1.191, 9.297], [8.196, 7.511, 11.915], [7.773, 3.026, 9.689], [4.811, 12.915, 6.32], [13.318, 10.844, 10.591], [7.762, 5.892, 0.353], [13.068, 4.306, 5.066], [11.283, 7.047, 12.314], [3.476, 13.782, 10.063], [4.65, 3.299, 4.454], [1.548, 4.73, 9.909], [6.033, 8.585, 10.216], [1.091, 6.847, 6.394], [4.965, 2.517, 11.538], [6.604, 2.838, 13.771], [9.062, 2.873, 12.489], [6.07, 2.414, 6.66], [5.02, 6.709, 13.422], [0.508, 7.335, 2.323], [0.572, 3.97, 3.693], [3.066, 2.095, 13.594], [12.192, 7.938, 3.032], [3.594, 8.352, 11.631], [8.372, 6.433, 7.832], [11.72, 0.328, 2.943], [13.096, 5.964, 14.393], [11.428, 12.254, 6.083], [8.628, 8.398, 1.153], [11.258, 5.441, 2.144]]}}, "structure_relaxed_by_dft": {"cubic_cell_side_angstrom": 14.894, "positions_angstrom": {"As": [[6.289, 6.055, 9.288], [8.993, 10.135, 11.593], [9.176, 14.128, 13.838], [12.82, 14.372, 9.765], [1.775, 7.162, 9.136], [11.717, 12.901, 11.439]], "Ge": [[0.96, 9.308, 0.63], [2.824, 6.333, 14.639], [9.447, 13.916, 2.738], [7.534, 5.141, 2.836], [4.81, 10.617, 5.216], [1.264, 9.498, 6.22], [2.965, 13.049, 0.658], [1.051, 14.638, 7.109], [1.52, 14.822, 3.697], [8.911, 11.823, 14.684], [7.897, 8.816, 6.926], [13.05, 13.983, 4.871], [14.537, 12.205, 13.916], [5.859, 12.531, 12.816], [2.659, 12.743, 7.829], [9.712, 14.206, 6.432], [13.446, 7.383, 5.378], [9.664, 1.467, 8.728], [7.385, 8.568, 3.404], [13.063, 6.191, 8.786]], "Se": [[9.129, 9.027, 4.941], [4.903, 11.718, 10.828], [3.563, 14.084, 2.713], [3.064, 6.817, 2.047], [8.642, 10.743, 8.175], [0.66, 11.365, 11.974], [13.934, 9.864, 5.544], [2.677, 9.998, 4.374], [7.588, 14.009, 12.087], [2.455, 0.971, 5.619], [6.763, 10.806, 14.197], [6.087, 10.568, 3.225], [0.189, 12.881, 4.209], [9.577, 4.893, 4.02], [8.979, 14.062, 8.687], [1.869, 10.532, 8.308], [5.495, 9.013, 6.87], [0.857, 13.961, 0.083], [1.258, 7.887, 13.568], [9.7, 11.608, 2.018], [12.687, 13.66, 13.518], [4.615, 14.073, 14.154], [13.842, 10.552, 0.586], [13.733, 0.572, 6.626], [14.422, 7.862, 9.829], [10.402, 1.611, 6.439], [11.718, 7.114, 7.04], [6.09, 6.666, 3.98], [6.403, 3.042, 2.661]], "Te": [[7.764, 14.076, 4.731], [12.866, 3.307, 13.895], [0.213, 1.712, 2.233], [3.279, 10.497, 0.529], [10.536, 2.483, 0.181], [1.466, 4.302, 13.825], [4.469, 6.025, 7.414], [11.712, 1.788, 10.288], [14.476, 4.197, 7.731], [10.598, 9.777, 9.523], [7.918, 0.295, 1.01], [10.724, 10.327, 13.505], [11.418, 5.166, 10.547], [14.758, 0.184, 11.351], [3.883, 3.439, 8.192], [1.42, 1.254, 9.281], [8.222, 7.62, 11.929], [7.799, 3.049, 9.589], [4.84, 12.923, 6.383], [13.333, 10.97, 10.608], [7.824, 5.864, 0.328], [13.161, 4.36, 5.115], [11.365, 7.141, 12.435], [3.547, 13.953, 10.02], [4.619, 3.213, 4.423], [1.547, 4.793, 10.029], [6.056, 8.548, 10.265], [1.108, 6.819, 6.454], [4.96, 2.631, 11.801], [6.813, 2.924, 13.881], [9.132, 2.715, 12.346], [6.05, 2.365, 6.677], [5.135, 6.875, 13.577], [0.551, 7.365, 2.366], [0.623, 3.972, 3.705], [3.057, 2.084, 13.745], [12.186, 7.887, 3.063], [3.617, 8.376, 11.728], [8.45, 6.486, 7.908], [11.759, 0.342, 2.934], [13.128, 5.977, 14.403], [11.43, 12.28, 5.963], [8.724, 8.428, 1.195], [11.268, 5.419, 2.113]]}}, "run_times": ["melt and quench on a learned NEP in LAMMPS, and an anneal on PET-MAD-S 1.6, 6 runs (99 to 101 atoms): 894 to 1,265 s each on 4 vCPUs (AMD EPYC).", "r²SCAN+rVV10 relaxation in VASP, 6 runs (99 to 101 atoms): 772 to 1,892 s each on 16 vCPUs (AMD EPYC, Intel Xeon).", "r²SCAN response to a field in VASP, 4 runs (99 to 101 atoms): 2,836 to 3,183 s each on 16 vCPUs (AMD EPYC).", "r²SCAN+rVV10 force constants in VASP, 4 runs (99 to 101 atoms): 518 to 872 s each on 16 vCPUs (AMD EPYC, Intel Xeon).", "r²SCAN+rVV10 elastic constants in VASP, 6 runs (99 to 101 atoms): 1,034 to 1,313 s each on 16 vCPUs (AMD EPYC, Intel Xeon).", "HSE06 levels in VASP, 4 runs (99 to 101 atoms): 154 to 253 s each on 16 vCPUs (AMD EPYC, Intel Xeon).", "r²SCAN optical spectrum in VASP, 4 runs (99 to 101 atoms): 630 to 1,113 s each on 16 vCPUs (AMD EPYC)."]}